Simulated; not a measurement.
{"title": "A matched pair for the selective deposition of Ru: Ru(tmm)(CO)₃, with OctSH as the inhibitor, on TiN(100) and on Si₃N₄", "precursor": "Ru(tmm)(CO)₃ [tricarbonyl(trimethylenemethane)ruthenium]", "inhibitor": "OctSH [1-octanethiol]", "co-reactant": "H₂ [hydrogen]", "series": ["Selective deposition: Ru(tmm)(CO)₃ [tricarbonyl(trimethylenemethane)ruthenium], after each inhibitor, on two surfaces. The first is bare TiN(100), and the second is amorphous Si₃N₄ with 4.3 NH₂ and 4.3 NH per nm²"], "method": "Plane-wave PAW DFT, on periodic slabs. Learned potentials quenched any glass and proposed the poses and paths, and r²SCAN+rVV10 refined the lowest, so it gives the structures, bond lengths and charges. The other functionals' energies are single points on those structures, with hybrids only where the slab has a gap. A lower pose or path may exist, and only a few sorts of first reaction were searched. On a layer those were up to three sorts at what is left of the surface, and one attack on the inhibitor.", "known_errors": "Such calculations failed our test of whether they predict a measured selectivity. A kinetic rule, which we fixed beforehand, turned their energies into a call of growth on one surface, on the other, or with no selectivity. It was right for 22 of 50 published cases (44%), where always saying “no selectivity” is right for 25. Of the 25 selective cases it got 6 and had 3 backwards, and it called 9 of the other 25 selective. Where all the functionals agreed it was right for 19 of 38. On 24 further cases it got 11, as does that same guess. This tests the slabs, the energies and that rule together, and says nothing of any one energy's accuracy. The simpler comparisons of rates that are given here weren't tested themselves, and neither they nor the methods' agreement should be read as a forecast of whether or where a film grows. Each surface is one small, ideal patch, which is taken to stay as it is. A rate is that of the most reactive site that was found, however scarce, so a face with few such sites can seem as reactive as one with many. Steps, grain boundaries, dirt, later reactions, the precursor's decomposition in the gas and the growth of nuclei are left out, so a ratio of first steps' rates isn't a film's selectivity. This method's transition states missed our check against measurements: r²SCAN+rVV10 put 18 of 19, mostly of small molecules on silicon and metals, lower against the gas than experiments do, and was off by 0.38 eV on average (76% of their mean size, or 3.7 decades in a rate at 250 °C), and rev-vdW-DF2 by 0.30 eV (59%). A second check judged r²SCAN+rVV10's mean errors by pass marks that we fixed beforehand. Its measurements are mostly of small molecules, and its desorptions mostly of weakly bound ones, near 200 K. The 55 free-energy barriers to desorption from metals were 22% off, mostly too high, which passes, but is no better than guessing one value for all (rev-vdW-DF2 was 30% off, mostly too low, and misses). Without Au and Ag r²SCAN+rVV10's error is 32%, which would miss. The 31 on bare oxides and graphite were 18% off, which passes (rev-vdW-DF2 was 29% off, and misses). The 20 prefactors of desorption were 1.5 decades off, mostly too high, which only just passes, but is no better than guessing one value for all. The 16 free-energy barriers to a first reaction on metals were 26% off, mostly too low, which misses (rev-vdW-DF2 was 26% off, mostly too low, and misses). The 14 free-energy barriers to a layer's decomposition on metals were 51% off, mostly too high, which misses, and is no better than guessing one value for all (rev-vdW-DF2 was 50% off, and misses). The worst was four times too high, in a perfect layer that left its fragments no free site, and 3 more layers gave no value. The 10 chances that a precursor reacts at a collision were 4.2 decades off, too high in 8, which misses, and is no better than guessing one value for all (rev-vdW-DF2 was 4.0 decades off, too high in 8, and misses). About half of those references are our estimates from the dose that saturates a face, whereas the calculation is for its best site. The 12 chances that H₂ or CH₄ reacts at a collision with a metal were 1.6 decades off, too high in 12, which passes (rev-vdW-DF2 was 1.0 decades off, too high in 10, and passes). The 43 full layers' densities were 27% off, which misses. On metals the outcome was right for 42 of 43 molecules that react on heating, and 18 of 27 that leave whole, which misses. Another 5 of its slowest cases hadn't ended. No rate was checked for a precursor of Mo, Ru or Hf, on a native oxide, or for any precursor on a layer. The Si₃N₄ slab isn't in its lowest form. The values here count from the slab as it was prepared, unless they say otherwise.", "definitions": "Energies are electronic ones, in eV, with no zero-point term. A binding energy, a top and a reaction energy count from the surface and the molecule apart, and are negative where they lie lower. A reaction's top is its highest saddle, or what stands in for one, and its products may lie higher still. Its barrier is that top above the whole molecule's bound state, as it's given. No barrier was searched between that state and the gas or a path's start, so the desorption barrier is taken as the binding's size. A reaction's values are those of the site where its path was followed, and its product may lie lower at another. A table of the fastest reaction's rates takes each method's own fastest at each temperature. But on a layer each reaction's way in from the gas was followed too, and gives the top where it's the harder step. A layer's loss counts from the intact layer, with any co-reactant apart. It's that of one of the better-held molecules, so a weaker one may go sooner, and the last ones later. A method that has no value for it is given r²SCAN+rVV10's in the fates. Those and the uptakes are a freshly dosed layer's, before any co-reactant. A star marks what is bound to the surface, and ·H a molecule or ligand that has taken up a hydrogen.", "rates": {"about": "Rates are by transition-state theory, from each named method's energies on r²SCAN+rVV10's structures, with a value for each temperature. The spread is the range of the methods' logarithms. rev-vdW-DF2 and optB88-vdW are close kin, so their agreement shows little. Gases are ideal, with their translation, rigid rotation, symmetry number and spin. Calculated vibrations are r²SCAN+rVV10's harmonic ones, of the whole molecule and of the surface's light atoms that it engages. A small imaginary one counts as real, and any under 50 cm⁻¹ is raised to that. Estimated vibrations come from a rule of ours, which turns a gas's rigid motions into soft vibrations and is fitted to calculated ones, so their prefactors are only typical ones. On 919 calculated states, most of them outside that fit, it misses the free energy's thermal part by 12% on average (about 13-fold in a rate at 280 °C), and by far more with bulky ligands, so it's shifted to match a like calculated state where there is one. For a bulky precursor that is bonded or reacting on an insulator's layer, that shift instead comes from fits of ours to how tightly its structure is held, made on about 4,000 calculated states. With each face left out in turn, they miss those states' thermal part by 5% on average (about threefold in a rate at 250 °C). They're less sure in the most crowded states, and at a top that is no saddle. On a conductor's layer the same fits are used, and are less sure, since they were made on insulators. They're corrected there by half of their mean miss on the clean face, for that precursor or else for others. Every site is taken to cover 0.2 nm², to match the calculated one, to ignore its neighbours and to trap each molecule that strikes it while it's empty. Desorption follows from that by detailed balance. “At once” marks a constant over kT/h, about 10¹³ s⁻¹, where this theory fails and no spread is given. A reaction's rate is how fast an unreacted site is converted for good, if that were its only reaction. A product can fall back until its by-product leaves, or until a further step uses it up, which is assumed to take a second. Only the time that a site spends unreacted is counted, so a rate can exceed that step's. A layer's group that leaves as a molecule counts as lost only once it's in the gas. An H atom that splits off an arriving molecule on a metal is assumed not to return. The rate includes the wait for a molecule, so it can't exceed the collisions, and methods that all reach that limit may still differ on the barrier. Tunnelling, other conformers and a weakly bound molecule's free gliding are left out, so the spread isn't the whole error. These are single steps on an ideal face, and not rates of growth.", "celsius": [150, 250, 350], "pressures_Pa": {"precursor": 10, "inhibitor": 100, "co-reactant": 100}}, "surfaces": {"TiN(100)": {"is": "bare TiN(100)", "work_function_eV": {"r²SCAN+rVV10": 2.79}}, "Si₃N₄": {"is": "amorphous Si₃N₄ with 4.3 NH₂ and 4.3 NH per nm²", "note": "This is one patch of 1.2 nm² of one glass, whose sites differ from each other and from other patches'. Its top has tetrahedra that share an edge, which may be unusually reactive.", "slab's_band_edges_from_the_vacuum_eV": {"r²SCAN+rVV10": {"highest_filled": -4.53, "lowest_empty": -0.76}, "HSE06-D3(BJ)": {"highest_filled": -5.15, "lowest_empty": -0.75}}}}, "precursor_on_the_clean_surfaces": {"TiN(100)": {"cell": "1.16 nm², 104 atoms before the gas, 3×3 k-points and 540 eV", "whole_molecule": {"held_by": "2 bonds between its C and the face's Ti and 3 bonds between its O and the face's Ti", "shortest_distances_Å": {"its C to the face's Ti": 2.13, "its O to the face's Ti": 2.13}, "its_most_stretched_bond": "C–O, by 8%", "bader_charge_of_the_bound_molecule_e": -1.15, "binding_energy_eV": {"r²SCAN+rVV10": -1.53, "rev-vdW-DF2": -1.04, "optB88-vdW": -1.26, "spread": "0.49 eV (32%)"}, "vibrations": "calculated", "desorption": {"log10_prefactor_per_second_at_250_C": 19.3, "log10_rate_constant_per_second": {"r²SCAN+rVV10": [1.7, 5.1, 7.4], "rev-vdW-DF2": [7.6, 9.9, 11.4], "optB88-vdW": [5.0, 7.8, 9.6], "spread": [5.9, 4.8, 4.0]}}}, "fastest_reaction_by_r²SCAN+rVV10_at_250_C": {"equation": "Ru(tmm)(CO)₃ → Ru(tmm)(CO)₂* + CO*", "doubts": ["Some of these results are doubtful; see the notes after them."], "sort": "scission of its Ru–CO bond", "lengths_at_its_top_Å": {"Ru–C, parting": 2.74}, "bader_charge_of_the_gas's_atoms_at_its_end_e": -1.15, "reaction_energy_eV": {"r²SCAN+rVV10": -1.75, "rev-vdW-DF2": -1.32, "optB88-vdW": -1.57, "spread": "0.43 eV (25%)"}, "vibrations": "calculated", "log10_prefactor_per_second_at_250_C": 13.1, "notes_on_the_results": {"doubts": ["By r²SCAN+rVV10 at 250 °C its product mostly falls back, so its rate rests on the assumed further step, and would be higher if that is quicker, as when its parts move apart on the metal or one of them desorbs.", "Its reaction energy is that of a lower form of the product, to which no way was calculated."]}}, "other_reactions": [{"equation": "Ru(tmm)(CO)₃ → RuC₇H₆O₃*, with new covalent bonds", "r²SCAN+rVV10": {"reaction_energy_eV": -1.32}, "notes_on_the_results": {"doubts": ["At 250 °C its product mostly falls back."]}}, {"equation": "Ru(tmm)(CO)₃ → C₇H₅O₃Ru* + H*, by C–H scission, with the H going to the face's N", "r²SCAN+rVV10": {"reaction_energy_eV": 0.11}, "notes_on_the_results": {"doubts": ["At 250 °C its product mostly falls back."]}}]}, "Si₃N₄": {"cell": "1.16 nm², 105 atoms before the gas, 1×1 k-points and 540 eV", "whole_molecule": {"held_by": "no bond or hydrogen bond, going by distances", "shortest_distances_Å": {"its H to the face's N": 2.42}, "bader_charge_of_the_bound_molecule_e": -0.03, "binding_energy_eV": {"r²SCAN+rVV10": -0.68, "rev-vdW-DF2": -0.58, "optB88-vdW": -0.78, "HSE06-D3(BJ)": -0.76, "ωB97M-V": -0.72, "spread": "0.20 eV (29%)"}, "vibrations": "calculated", "desorption": {"log10_prefactor_per_second_at_250_C": 17.0, "log10_rate_constant_per_second": {"r²SCAN+rVV10": [10.3, 11.6, 12.4], "rev-vdW-DF2": [11.5, 12.6, "at once"], "optB88-vdW": [9.1, 10.6, 11.7], "HSE06-D3(BJ)": [9.3, 10.8, 11.8], "ωB97M-V": [9.8, 11.2, 12.1], "spread": [2.4, 2.0, null]}}}, "fastest_reaction_by_r²SCAN+rVV10_at_250_C": {"equation": "Ru(tmm)(CO)₃ → Ru(tmm)(CO)₂* + CO", "sort": "loss of its CO to the gas", "lengths_at_its_top_Å": {"Ru–C, parting": 2.59, "Ru–N, forming": 2.79}, "reaction_energy_with_the_by_product_in_the_gas_eV": {"r²SCAN+rVV10": 0.4, "rev-vdW-DF2": 0.5, "optB88-vdW": 0.27, "HSE06-D3(BJ)": 0.17, "ωB97M-V": 0.06, "spread": "0.44 eV (110%)"}, "desorption_barrier_of_the_by_product_eV": {"r²SCAN+rVV10": 0.23, "rev-vdW-DF2": 0.2, "optB88-vdW": 0.27, "HSE06-D3(BJ)": 0.23, "ωB97M-V": 0.22, "spread": "0.07 eV (30%)"}, "vibrations": "calculated", "log10_prefactor_per_second_at_250_C": 13.0}, "other_reactions": [{"equation": "N–H* + Ru(tmm)(CO)₃ → N–Ru(CO)₃(tmm·H)*", "doubts": ["Some of these results are doubtful; see the notes after them."], "r²SCAN+rVV10": {"reaction_energy_eV": -0.41}, "notes_on_the_results": {"doubts": ["At 250 °C its product mostly falls back.", "Its saddle is very loose, or another motion's.", "Its reaction energy is that of a lower form of the product, to which no way was calculated."]}}, {"equation": "Ru(tmm)(CO)₃ → RuC₇H₆O₃(NH₂)*, with what it took from the face in brackets", "r²SCAN+rVV10": {"reaction_energy_eV": -0.61}}]}}, "inhibitor_on_the_clean_surfaces": {"TiN(100)": {"cell": "1.78 nm², 160 atoms before the gas, 3×3 k-points and 510 eV", "whole_molecule": {"held_by": "1 bond between its S and the face's Ti", "shortest_distances_Å": {"its S to the face's Ti": 2.69}, "bader_charge_of_the_bound_molecule_e": -0.07, "binding_energy_eV": {"r²SCAN+rVV10": -1.51, "rev-vdW-DF2": -1.31, "optB88-vdW": -1.56, "spread": "0.25 eV (17%)"}, "vibrations": "calculated", "desorption": {"log10_prefactor_per_second_at_250_C": 19.5, "log10_rate_constant_per_second": {"r²SCAN+rVV10": [2.2, 5.5, 7.8], "rev-vdW-DF2": [4.6, 7.5, 9.4], "optB88-vdW": [1.6, 5.1, 7.4], "spread": [3.0, 2.4, 2.0]}}}, "fastest_reaction_by_r²SCAN+rVV10_at_250_C": {"equation": "OctSH → C₈H₁₇S* + H*, by S–H scission, with the H going to the face's N", "doubts": ["Some of these results are doubtful; see the notes after them."], "sort": "scission of its S–H bond at the face's N", "lengths_at_its_top_Å": {"S–H, parting": 1.57, "H–N, forming": 1.45}, "bader_charge_of_the_gas's_atoms_at_its_end_e": -0.32, "vibrations": "calculated", "log10_prefactor_per_second_at_250_C": 12.7, "notes_on_the_results": {"doubts": ["By r²SCAN+rVV10 at 250 °C its H could return within a second, so its rate holds only if that H is carried off."]}}, "other_reactions": [{"equation": "OctSH → C₈H₁₇S* + H*, by S–H scission, on the face's metal atoms", "doubts": ["Some of these results are doubtful; see the notes after them."], "notes_on_the_results": {"doubts": ["On its path the molecule comes near its periodic image, so the values include that contact.", "Its reaction energy is that of a lower form of the product, to which no way was calculated."]}}]}, "Si₃N₄": {"cell": "2.33 nm², 210 atoms before the gas, 1×1 k-points and 510 eV", "whole_molecule": {"held_by": "1 hydrogen bond between its H and the face's N and 1 hydrogen bond between its S and the face's H", "shortest_distances_Å": {"its H to the face's N": 2.0, "its S to the face's H": 2.45}, "bader_charge_of_the_bound_molecule_e": -0.05, "binding_energy_eV": {"r²SCAN+rVV10": -1.03, "rev-vdW-DF2": -0.96, "optB88-vdW": -1.23, "HSE06-D3(BJ)": -1.2, "ωB97M-V": -1.08, "spread": "0.27 eV (26%)"}, "vibrations": "calculated", "desorption": {"log10_prefactor_per_second_at_250_C": 19.3, "log10_rate_constant_per_second": {"r²SCAN+rVV10": [8.1, 10.2, 11.7], "rev-vdW-DF2": [9.0, 11.0, 12.3], "optB88-vdW": [5.8, 8.4, 10.1], "HSE06-D3(BJ)": [6.1, 8.7, 10.4], "ωB97M-V": [7.6, 9.8, 11.3], "spread": [3.2, 2.6, 2.2]}}}, "fastest_reaction_by_r²SCAN+rVV10_at_250_C": {"equation": "NH₂* + OctSH → C₈H₁₇S* + NH₃", "sort": "condensation of its S–H with the face's N–H group", "lengths_at_its_top_Å": {"S–H, parting": 2.28, "H–N, forming": 1.03, "Si–S, forming": 2.82}, "reaction_energy_with_the_by_product_in_the_gas_eV": {"r²SCAN+rVV10": -0.42, "rev-vdW-DF2": -0.42, "optB88-vdW": -0.61, "HSE06-D3(BJ)": -0.62, "ωB97M-V": -0.49, "spread": "0.20 eV (48%)"}, "desorption_barrier_of_the_by_product_eV": {"r²SCAN+rVV10": 0.53, "rev-vdW-DF2": 0.5, "optB88-vdW": 0.55, "HSE06-D3(BJ)": 0.54, "ωB97M-V": 0.53, "spread": "0.05 eV (9%)"}, "vibrations": "calculated", "log10_prefactor_per_second_at_250_C": 11.8}, "other_reactions": [{"equation": "OctSH → C₈H₁₇S* + H*, by S–H scission, opening one of the face's Si–N bonds", "notes_on_the_results": {"doubts": ["At 250 °C its product mostly falls back."]}}]}}, "inhibitor_layers": {"TiN(100)": {"form": "a layer of C₈H₁₇S from OctSH, held by S–Ti bonds (OctSH → C₈H₁₇S* + ½ H₂)", "doubts": ["Some of these results are doubtful; see the notes after them."], "molecules_in_the_cell": 10, "molecules_per_nm2": 5.6, "height_Å": 12.3, "bonds_to_the_face": {"S–Ti": {"for_each_molecule": 2.0, "mean_Å": 2.61}}, "share_of_the_face_hidden_from_above": 1.0, "widest_opening_from_above_Å": 0.0, "widest_opening_with_one_missing_Å": 0.5, "energy_of_adding_the_first_eV": {"r²SCAN+rVV10": -1.99, "rev-vdW-DF2": -1.69, "optB88-vdW": -1.97, "spread": "0.30 eV (15%)"}, "loss_by_heat": {"equation": "2 C₈H₁₇S* → C₁₆H₃₄S* + S*", "doubts": ["Some of these results are doubtful; see the notes after them."], "reaction_energy_eV": {"r²SCAN+rVV10": 0.89, "rev-vdW-DF2": 0.84, "optB88-vdW": 0.77, "spread": "0.12 eV (13%)"}, "vibrations": "calculated and estimated", "log10_rate_of_crossing_its_top_per_molecule_per_second": {"r²SCAN+rVV10": [-9.8, -5.4, -2.3], "rev-vdW-DF2": [-8.1, -4.0, -1.2], "optB88-vdW": [-7.1, -3.2, -0.5], "spread": [2.7, 2.2, 1.8]}, "notes_on_the_results": {"doubts": ["By r²SCAN+rVV10 at 250 °C its product mostly falls back, so its rate of crossing is an upper limit on its decomposing by this path.", "A stretch of its way has no located saddle, and a higher one may lie there.", "Bonds other than its own changed too, and the energies include that.", "In 2 C₈H₁₇S* → C₁₆H₃₄S* + S* nothing was followed to the gas. Its products lie where the path ended, which may be far above their lowest places. So the molecule may decompose nearly as fast as it crosses that top."]}}, "loss_by_H₂": {"equation": "C₈H₁₇S* + H₂ → OctSH + H*", "doubts": ["Some of these results are doubtful; see the notes after them."], "note": "In r²SCAN+rVV10 its top is crossed far faster than this, and the rate is set by the escape of what leaves.", "reaction_energy_with_the_by_product_adsorbed_eV": {"r²SCAN+rVV10": 0.95, "rev-vdW-DF2": 1.01, "optB88-vdW": 0.99, "spread": "0.06 eV (6%)"}, "reaction_energy_with_the_by_product_in_the_gas_eV": {"r²SCAN+rVV10": 2.53, "rev-vdW-DF2": 2.3, "optB88-vdW": 2.72, "spread": "0.42 eV (17%)"}, "the_same_with_the_product_settled_to_a_lower_form_which_the_rates_do_not_use_eV": {"r²SCAN+rVV10": 2.25, "rev-vdW-DF2": 2.03, "optB88-vdW": 2.44, "spread": "0.41 eV (18%)"}, "vibrations": "calculated", "notes_on_the_results": {"doubts": ["A stretch of its way has no located saddle, and a higher one may lie there.", "This is of H₂'s binding. No bound state of the whole molecule was found."]}}, "notes_on_the_results": {"doubts": ["One more molecule wasn't tried, as the search stops at 20 molecules or 440 atoms, so the layer may not be full."]}}, "Si₃N₄": {"form": "a layer of C₈H₁₇S from OctSH, held by S–Si bonds, in place of some of the face's NH₂ (OctSH + NH₂* → C₈H₁₇S* + NH₃)", "molecules_in_the_cell": 4, "molecules_per_nm2": 3.4, "height_Å": 8.1, "bonds_to_the_face": {"S–Si": {"for_each_molecule": 1.0, "mean_Å": 2.15}}, "share_of_the_face_hidden_from_above": 0.98, "widest_opening_from_above_Å": 0.9, "widest_opening_with_one_missing_Å": 1.9, "face's_protons_left_in_the_cell": {"N–H": 7}, "energy_of_adding_the_first_eV": {"r²SCAN+rVV10": -0.71, "rev-vdW-DF2": -0.7, "optB88-vdW": -0.92, "HSE06-D3(BJ)": -0.94, "ωB97M-V": -0.79, "spread": "0.24 eV (34%)"}, "notes_on_the_results": {"doubts": ["By r²SCAN+rVV10 this form wouldn't be taken up in 100 s at 100 Pa and then stay for a second, between 100 and 300 °C, so the layer may not form."]}}}, "precursor_on_a_full_layer": {"TiN(100)": {"cell": "1.78 nm², with 420 atoms in the slab and its layer, 2×2 k-points and a cutoff of 540 eV", "not_searched": ["The clean face's reaction Ru(tmm)(CO)₃ → C₇H₅O₃Ru* + H*, by C–H scission, with the H going to the face's N wasn't searched here.", "The clean face's reaction Ru(tmm)(CO)₃ → RuC₇H₆O₃*, with new covalent bonds wasn't searched here."], "whole_molecule": {"held_by": "no bond or hydrogen bond, going by distances", "shortest_distances_Å": {"its O to an inhibitor's H": 2.58}, "height_of_its_Ru_above_the_undisturbed_layer's_highest_heavy_atom_Å": 3.8, "bader_charge_of_the_bound_molecule_e": -0.01, "binding_energy_eV": {"r²SCAN+rVV10": -0.31, "rev-vdW-DF2": -0.25, "optB88-vdW": -0.42, "spread": "0.17 eV (55%)"}, "vibrations": "estimated", "desorption": {"log10_rate_constant_per_second": {"r²SCAN+rVV10": ["at once", "at once", "at once"], "rev-vdW-DF2": ["at once", "at once", "at once"], "optB88-vdW": ["at once", "at once", "at once"]}}}}, "Si₃N₄": "It wasn't calculated, since this layer isn't shown to stay at any of these temperatures, by any of the methods."}, "precursor_on_a_layer_with_one_molecule_missing": {"TiN(100)": {"cell": "1.78 nm², with 394 atoms in the slab and its layer, 2×2 k-points and a cutoff of 540 eV", "not_searched": ["The clean face's reaction Ru(tmm)(CO)₃ → C₇H₅O₃Ru* + H*, by C–H scission, with the H going to the face's N wasn't searched here.", "The clean face's reaction Ru(tmm)(CO)₃ → RuC₇H₆O₃*, with new covalent bonds wasn't searched here."], "whole_molecule": {"held_by": "no bond or hydrogen bond, going by distances", "shortest_distances_Å": {"its H to an inhibitor's H": 2.18}, "height_of_its_Ru_above_the_undisturbed_layer's_highest_heavy_atom_Å": 1.7, "bader_charge_of_the_bound_molecule_e": -0.02, "binding_energy_eV": {"r²SCAN+rVV10": -0.46, "rev-vdW-DF2": -0.39, "optB88-vdW": -0.63, "spread": "0.24 eV (52%)"}, "vibrations": "estimated", "desorption": {"log10_rate_constant_per_second": {"r²SCAN+rVV10": ["at once", "at once", "at once"], "rev-vdW-DF2": ["at once", "at once", "at once"], "optB88-vdW": [11.4, 12.6, "at once"]}}}, "notes_on_the_results": {"doubts": ["The search met a form of the layer that lies 0.18 eV below the one that it was given, and its energies count from that."]}}, "Si₃N₄": "It wasn't calculated, since this layer isn't shown to stay at any of these temperatures, by any of the methods."}, "comparison": {"about": "These are calculated steps on ideal slabs, and no forecast of whether or where a film grows, even where the methods agree. A rule that we built on such steps called 22 of 50 published cases of selective deposition rightly (44%), where always saying “no selectivity” gets 25. What follows comes from the same states as the rates above. The precursor's uptake is how often an empty site gains it for at least a second. Where the bound molecule stays that long, every collision is assumed to count, less any that a calculated saddle before that state turns back. Otherwise it's the collisions times the chance of its likeliest reaction that leaves its central atom there. It has a range where a product can fall back or carry that atom off, or where the whole molecule, if it ignored its neighbours, would fill most sites but leaves within a second, as the further step that uses that state up takes a second or no time. Where r²SCAN+rVV10 has a by-product leave within that second, its calculated exit is the further step, and gives no range. By our own criterion the inhibitor stays where a lone molecule takes the layer's form within 100 s at 100 Pa, and then can't return to the gas within a second. A form that loses an H to a metal, or an acidic one to a bare metallic nitride's N or a metal's adsorbed O (whose hop to the metal is assumed), stays instead unless it's over 0.2 eV uphill in free energy, with that H adsorbed or gone as H₂ at 0.1 Pa, and always where we lack the H's energy. The layer is then taken to be complete, unless heat removes one of its molecules, or takes one over the top of a scission on a metal (other than a β hydrogen's), within a second, which may only thin it, and the precursor then has no rate. Nor has it where a form that wouldn't last crosses such a top, or loses one of two fragments other than H, sooner than it returns to the gas. Otherwise, where no form stays the surface is taken to be clean, though a few molecules may still break there, and where only another form does, whose layer wasn't calculated, the precursor has no rate. A layer is full by our own cut-off on what a further molecule gains, and a missing molecule's site is as it was before the inhibitor came. Further bonds, cross-links and reactions of a molecule's leftover ligands are left out, and only a few sorts of loss were searched. A form that has given off a by-product is assumed not to return, though on a hydroxylated oxide it might, by taking a neighbouring OH's proton.", "the_inhibitor's_fate": {"TiN(100)": {"r²SCAN+rVV10": ["stays", "stays", "stays"], "rev-vdW-DF2": ["stays", "stays", "stays"], "optB88-vdW": ["stays", "stays", "stays"]}, "Si₃N₄": {"r²SCAN+rVV10": ["reacts too slowly to stay", "reacts too slowly to stay", "reacts too slowly to stay"], "rev-vdW-DF2": ["reacts too slowly to stay", "reacts too slowly to stay", "reacts too slowly to stay"], "optB88-vdW": ["reacts too slowly to stay", "reacts too slowly to stay", "reacts too slowly to stay"], "HSE06-D3(BJ)": ["reacts too slowly to stay", "reacts too slowly to stay", "reacts too slowly to stay"], "ωB97M-V": ["reacts too slowly to stay", "reacts too slowly to stay", "reacts too slowly to stay"]}}, "log10_of_the_precursor's_uptake_on_TiN(100)_over_that_on_Si₃N₄": {"without the inhibitor": {"r²SCAN+rVV10": ["9.8 to 14.6", "7.6 to 13.8", "4.3 to 12.1"], "rev-vdW-DF2": ["6.8 to 14.6", "3.6 to 12.0", "0.9 to 9.7"], "optB88-vdW": ["6.6 to 12.8", "3.6 to 11.2", "0.9 to 9.0"], "spread": [3.2, 4.0, 3.4]}}, "at_250_C": {"the inhibitor": "By r²SCAN+rVV10, on TiN(100) the inhibitor stays, and on Si₃N₄ it reacts too slowly to stay. On TiN(100) the layer's form lasts only if the H that it loses is carried off. On Si₃N₄ the inhibitor would react in about 10^4.3 s, so a longer dose or a slightly lower barrier would leave some of it.", "without the inhibitor": "By r²SCAN+rVV10, on TiN(100) the precursor is taken up by reacting (Ru(tmm)(CO)₃ → Ru(tmm)(CO)₂* + CO*), at about 10^3 s⁻¹, or at about 10^4 s⁻¹ if the product of another path (Ru(tmm)(CO)₃ → RuC₇H₆O₃*, with new covalent bonds), which can fall back, is used up at once. On Si₃N₄ the precursor is taken up by reacting (Ru(tmm)(CO)₃ → Ru(tmm)(CO)₂* + CO), at about 10^-10 s⁻¹, or at about 10^-5 s⁻¹ if the product of another path (N–H* + Ru(tmm)(CO)₃ → N–Ru(CO)₃(tmm·H)*), which can fall back, is used up at once. Its calculated uptake is at least tenfold faster on TiN(100) by all 3 methods."}}, "run_times": {"about": "Measured hours of all the calculations that this pair draws on, most of which other records share. A card is a GPU.", "programs": ["dft", "dft", "PET-MAD-S 1.6.0", "dft-python", "simple-dftd3 1.7"], "r²SCAN+rVV10": {"core_hours": 4087.73}, "rev-vdW-DF2": {"core_hours": 340.71}, "optB88-vdW": {"core_hours": 335.23}, "HSE06-D3(BJ)": {"core_hours": 51.4, "card_hours": 0.06}, "ωB97M-V": {"core_hours": 129.29, "card_hours": 0.12}, "searches, and other runs": {"core_hours": 1588.92, "card_hours": 0.37}}}